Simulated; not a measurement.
{"formula": "SrMn3(PO4)3", "space_group": "Imma", "property": "lattice thermal conductivity", "of": {"temperature_K": 300}, "method": {"name": "the phonons' Boltzmann equation with three-phonon, four-phonon and isotope scattering but none by spins, and wave-like tunnelling between branches, on forces from r²SCAN+U", "program": "The DFT code, phono3py 4.13 and FourPhonon 1.3, with our own scripts for the force constants", "known_error": "In our test of r²SCAN near 300 K on 44 crystals that are bonded in three dimensions, it lay typically 13% above single crystals' measured values and 50% above polycrystals', and one in ten was off by a factor of 2. None of those was a metal or a magnet, or held hydrogen."}, "notes": ["The conductivity is a mean over directions, for the perfect lattice as it is at 0 K, whether or not that survives to this temperature.", "The force constants were fitted to the forces in 20 randomly displaced supercells, with Born charges found by perturbation theory with PBEsol+U, on the crystal as relaxed in that, with a U of 3.9 eV on Mn.", "The forces are those of the antiferromagnetic state that was calculated, at 0 K. Heat that the spins carry is left out, and so is their scattering of phonons. That scattering would lower the lattice's part, above all where the spins are disordered. In our test at 300 K, MnF₂, MnO and MnTe, and NiO and Fe₂O₃ with a U, came out at 0.7 to 1.4 times their measured conductivities, but Cr₂O₃ at 3.4 times.", "The strongest bonds set the cubic forces' share, which says little of a loosely held atom.", "The carriers' medians are weighted by the heat that each mode carries, and that of the free path needn't be the product of the other two. These medians follow whichever modes still carry the heat, so more scattering can raise them.", "Branches are counted from the lowest at each wavevector.", "The phonons' mesh has 126 wavevectors, and a listed mode's share of the heat is that of all its equivalent wavevectors together. The modes nearest Γ also stand for the longer waves that the mesh misses, so their shares, and those of the lowest frequencies, depend on the mesh.", "Tunnelling between branches is in the conductivity, and is left out of the shares of the heat and of the medians.", "The grains' walls are taken to scatter every phonon. The values by axis within one grain have the bulk crystal's tunnelling.", "An element's sites are numbered in the order in which the structure lists them.", "The heat capacity and the diffusivity too are the vibrations' alone.", "Wavevectors q are in the reciprocal axes of the conventional cell.", "The remaining notes are on the crystal's structure and ground state.", "In our tests on oxides of divalent Mn or Ni, the gap in r²SCAN with a U was mostly too narrow, by up to 1.8 eV.", "r²SCAN+U can choose the wrong magnetic order, or give one to a crystal that really has none."], "structure": {"cell": {"a": 10.303, "b": 13.914, "c": 6.633}, "sites": [["Sr", "4e", 0, 0.25, 0.3948], ["Mn", "4a", 0, 0, 0], ["Mn", "8g", 0.25, 0.6323, 0.25], ["P", "4e", 0, 0.25, 0.9087], ["P", "8g", 0.25, 0.0734, 0.25], ["O", "8h", 0, 0.1604, 0.0411], ["O", "8i", 0.1173, 0.25, 0.7614], ["O", "16j", 0.1387, -0.0006, 0.1983], ["O", "16j", 0.2053, 0.1338, 0.4279]], "relaxed_in": "r²SCAN+U (U = 1.7 eV on Mn)", "starting_structure": "a measured one from the Crystallography Open Database"}, "values": {"conductivity_W_per_m_K": 3.6, "conductivity_by_axis_W_per_m_K": {"a": 3.5, "b": 3.0, "c": 4.4}, "isotopically_pure_conductivity_W_per_m_K": 3.6, "conductivity_in_100_nm_grains_W_per_m_K": 2.6, "conductivity_by_axis_within_one_100_nm_grain_W_per_m_K": {"a": 2.8, "b": 2.0, "c": 3.1}, "frequency_below_which_heat_is_carried_in_100_nm_grains_cm-1": {"50%": 73, "90%": 320}, "percent_of_heat_by_the_lowest_three_branches_in_100_nm_grains": 57, "lattice_thermal_diffusivity_mm2_per_s": 1.6, "isochoric_heat_capacity_MJ_per_m3_K": 2.26, "heat_carriers": {"median_free_path_nm": 32, "median_speed_km_per_s": 3.1, "median_lifetime_ps": 8.3, "percent_of_heat_capacity_that_carries_half_the_heat": 0.57}, "frequency_below_which_heat_is_carried_cm-1": {"50%": 59, "90%": 219}, "percent_of_heat_by_frequency_cm-1": {"0 to 50": 34, "50 to 100": 39, "100 to 150": 10, "150 to 200": 5, "200 to 250": 2, "250 to 300": 1, "300 to 350": 2, "350 to 400": 2, "over 400": 3}, "percent_of_heat_by_branch": {"1": 33, "2": 21, "3": 15, "4": 2, "5": 2, "6": 1, "7 to 114": 26}, "modes_that_carry_the_most_heat": [{"branch": 1, "at": "q = (0, 0, 1/7)", "equivalent_wavevectors": 2, "frequency_cm-1": 24, "speed_km_per_s": 3.3, "lifetime_ps": 88, "percent_of_heat": 5.8}, {"branch": 1, "at": "q = (0, 1/3, 0)", "equivalent_wavevectors": 2, "frequency_cm-1": 25, "speed_km_per_s": 3.1, "lifetime_ps": 70, "percent_of_heat": 4.8}, {"branch": 2, "at": "q = (0, 0, 1/7)", "equivalent_wavevectors": 2, "frequency_cm-1": 27, "speed_km_per_s": 3.7, "lifetime_ps": 47, "percent_of_heat": 3.9}, {"branch": 3, "at": "q = (0, 1/3, 1/7)", "equivalent_wavevectors": 4, "frequency_cm-1": 68, "speed_km_per_s": 5.7, "lifetime_ps": 8.5, "percent_of_heat": 3.4}, {"branch": 3, "at": "q = (0, 1/3, 0)", "equivalent_wavevectors": 2, "frequency_cm-1": 52, "speed_km_per_s": 6.2, "lifetime_ps": 12, "percent_of_heat": 3.2}, {"branch": 1, "at": "q = (1/3, 1/3, 0)", "equivalent_wavevectors": 4, "frequency_cm-1": 46, "speed_km_per_s": 3.0, "lifetime_ps": 20, "percent_of_heat": 2.9}, {"branch": 1, "at": "q = (0, 1/3, 1/7)", "equivalent_wavevectors": 4, "frequency_cm-1": 39, "speed_km_per_s": 3.4, "lifetime_ps": 21, "percent_of_heat": 2.9}, {"branch": 1, "at": "q = (1/3, 1/3, 1/7)", "equivalent_wavevectors": 8, "frequency_cm-1": 51, "speed_km_per_s": 3.1, "lifetime_ps": 12, "percent_of_heat": 2.9}], "heat_capacity_weighted_anharmonic_linewidth_percent_of_frequency": 1.9, "cubic_forces_at_classical_thermal_displacements_percent_of_harmonic": 14, "four_phonon_percent_of_heat_carrying_phonons_scattering": 6, "tunnelling_percent_of_conductivity": 12}, "ground_state": {"method": "r²SCAN+U", "program": "dft", "energy_above_hull_meV_per_atom": 0, "magnetic_order": "antiferromagnetic"}, "notes_on_the_results": {"notes": ["The conductivity would be 6% higher without four-phonon scattering, and 1% higher in the relaxation-time approximation.", "Our own correction for the longest sound waves, which phono3py's mesh samples poorly, gives 16% of the conductivity.", "Tunnelling isn't calculated again for the mean values without four-phonon scattering, with one isotope of each element and in grains, but is held at 0.43 W/(m K).", "By the fitted force constants, the lowest optical mode at Γ is 83 cm⁻¹, moving the atoms mostly along c, with 41% of its kinetic energy on Mn (41% on Mn2), 40% on O (24% on O4 and 15% on O3) and 19% on P (19% on P2); and the lowest mode of the waves that double the cell, at q = (1/2, 1/2, 0), is 62 cm⁻¹, with 30% of its kinetic energy on O (11% on O4), 28% on Sr, 27% on Mn (22% on Mn2) and 15% on P.", "A separate calculation of its harmonic spectrum, by frozen waves, found no imaginary mode at its own wavevectors."]}, "run_times": {"this_property": ["Drawing of randomly displaced supercells: 7 s on 4 vCPUs (Intel Xeon).", "r²SCAN+U single point, 22 runs (spin-polarised): from 98 s (304 atoms, 1 k-point) to 6.4 min (228 atoms, 2×2×2 k-mesh) on 16 vCPUs (AMD EPYC), summing to 83 min.", "r²SCAN+U single point, 2 runs (380 atoms, 2×2×2 k-mesh, spin-polarised): 10 to 12 min each on 32 vCPUs (AMD EPYC).", "PBEsol+U single point, 4 runs (76 atoms, spin-polarised): from 28 s (12 k-points) to 78 s (64 k-points) on 16 vCPUs (AMD EPYC), summing to 3.0 min.", "PBEsol+U search for the lowest filling of the orbitals (76 atoms, 4 k-points, spin-polarised, light settings): 62 s on 4 vCPUs (AMD EPYC).", "PBEsol+U relaxation (76 atoms, 24 k-points, spin-polarised, 6 steps): 71 s on 16 vCPUs (AMD EPYC).", "PBEsol+U single point with band energies, 2 runs (76 atoms, 54 k-points, spin-polarised): 69 s (bands at 16 k-points) and 2.5 min (bands at 58 k-points) on 16 vCPUs (AMD EPYC).", "PBEsol+U DFPT permittivity and Born charges with their ground state (76 atoms, 54 k-points, spin-polarised): 2.7 h on 32 vCPUs (Intel Xeon).", "phono3py and FourPhonon, phonon Boltzmann transport with three-phonon scattering and randomly sampled four-phonon processes, after a fit of force constants to given forces (38 atoms, 126 three-phonon q-points): 7.0 min on 16 vCPUs (AMD EPYC).", "Together these used 125 vCPU-hours."]}}